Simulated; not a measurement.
{"title": "Selective deposition: binding and first reactions of Mn(iPr-amd)₂ [bis(N,N'-diisopropylacetamidinato)manganese] on bare Ru(0001)", "notation": "A star marks what is bound to the surface. iPr-amd is N,N'-diisopropylacetamidinato.", "series": [{"series": "Selective deposition: Mn(iPr-amd)₂ [bis(N,N'-diisopropylacetamidinato)manganese] on each surface", "what_changes": "the surface"}, {"series": "Selective deposition: each precursor on bare Ru(0001)", "what_changes": "the precursor"}], "method": {"slab": "The slab was cut from the bulk crystal, with 4 atomic layers. The lowest 2 are held at the bulk's places. Its pattern was then repeated in a wider cell. For this record DFT relaxed all but the 50 held atoms of the slab's 100 (Ru₁₀₀), in a periodic cell of 13.49 by 13.49 Å at 120° (1.57 nm²) that is 30 Å high.", "dft": "Plane-wave PAW DFT, with a cutoff of 510 eV (around which the plane waves fade out), a 3×3 mesh of k-points shifted from Γ by 0.5 and 0.5 of a step, Gaussian smearing of 0.2 eV and a dipole correction. Each gas is one molecule in a box, at the same cutoff. Structures were converged on r²SCAN+rVV10's own forces, to 0.03 eV/Å unless a doubt says otherwise, by our optimiser, in which a learned potential only chooses the next point. Each energy is then a single point with a search for lower electronic states, magnetic ones included. The values in optB88-vdW, rev-vdW-DF2 and RPBE are such single points on r²SCAN+rVV10's structures, and not those methods' own minima or saddles. RPBE has no dispersion term, so can put a state that dispersion binds, as it does a large adsorbed molecule, far too high.", "search_for_poses": "Poses of the whole molecule were proposed by the learned potential PET-MAD-S 1.6.0 and another learned potential, from 240 starts and by brief heating. DFT relaxed 7 of the lowest. The bound state is the lowest that stayed whole, of those and of the reactions' own starts, and a lower one may exist.", "search_for_reactions": "The sorts of reaction were chosen by rule, from the molecule's groups and the face's sites. Each was searched with the potential PET-MAD (PET-MAD-S 1.6, learned from r²SCAN without spin), with D3(BJ) added, from many docked starts at a few sites of each kind and from the lowest poses, by climbing from half-made bonds and by driving them. DFT followed the likeliest paths of the likeliest sorts, going by their tops and by how firmly their products are held. A product is its own path's, where one was joined, and a lower one may lie at another site. A saddle has a negative curvature in DFT, and was followed down on both sides unless its outcome says otherwise. No barrier was searched for between the gas, the bound state and a path's own start. A lower path, or another reaction altogether, may exist.", "warnings": "The optimiser's points go through the program's interface for dynamics, which can warn of a trajectory's energy whenever the search jumps to an unrelated structure. A real change of electronic state at a given structure shows against its single point, and is then listed as a doubt.", "states": "All of these are r²SCAN+rVV10's, unless a key names another method. An atom's number is its place in the cell, and a bonded neighbour is any atom within about 1.3 times the sum of the covalent radii, which at a saddle can be a mere contact. Energies count from the surface before the step, with any arriving gas far away. An imaginary wavenumber is from DFT's curvature along a direction that the optimiser's model gave, so its size is a lower limit. Atoms' moments are Hirshfeld's. Where a molecule has no bound empty level, its LUMO is a state of its box. A d band's centre is taken from 10 eV below the Fermi level to 5 eV above. The dipole is the whole cell's, and is positive where its positive end is on top. Lists of vibrations hold the other atoms still, and so can give a smaller imaginary one. Positions are those of the molecule and the atoms that hold it, with the vacuum along +z."}, "known_errors": ["This method's transition states missed our check against measurements: r²SCAN+rVV10 put 18 of 19, mostly of small molecules on silicon and metals, lower against the gas than experiments do, and was off by 0.38 eV on average (76% of their mean size, or 3.7 decades in a rate at 250 °C), and rev-vdW-DF2 by 0.30 eV (59%). A second check judged r²SCAN+rVV10's mean errors by pass marks that we fixed beforehand. Its measurements are mostly of small molecules, and its desorptions mostly of weakly bound ones, near 200 K. The 55 free-energy barriers to desorption from metals were 22% off, mostly too high, which passes, but is no better than guessing one value for all (rev-vdW-DF2 was 30% off, mostly too low, and misses). Without Au and Ag r²SCAN+rVV10's error is 32%, which would miss. The 31 on bare oxides and graphite were 18% off, which passes (rev-vdW-DF2 was 29% off, and misses). The 20 prefactors of desorption were 1.5 decades off, mostly too high, which only just passes, but is no better than guessing one value for all. The 16 free-energy barriers to a first reaction on metals were 26% off, mostly too low, which misses (rev-vdW-DF2 was 26% off, mostly too low, and misses). The 14 free-energy barriers to a layer's decomposition on metals were 51% off, mostly too high, which misses, and is no better than guessing one value for all (rev-vdW-DF2 was 50% off, and misses). The worst was four times too high, in a perfect layer that left its fragments no free site, and 3 more layers gave no value. The 10 chances that a precursor reacts at a collision were 4.2 decades off, too high in 8, which misses, and is no better than guessing one value for all (rev-vdW-DF2 was 4.0 decades off, too high in 8, and misses). About half of those references are our estimates from the dose that saturates a face, whereas the calculation is for its best site. The 12 chances that H₂ or CH₄ reacts at a collision with a metal were 1.6 decades off, too high in 12, which passes (rev-vdW-DF2 was 1.0 decades off, too high in 10, and passes). The 43 full layers' densities were 27% off, which misses. On metals the outcome was right for 42 of 43 molecules that react on heating, and 18 of 27 that leave whole, which misses. Another 5 of its slowest cases hadn't ended. No rate was checked for a precursor of Mo, Ru or Hf, on a native oxide, or for any precursor on a layer.", "In r²SCAN+rVV10, 39 bound states moved by 0.02 eV on average (1% of the binding), and by 0.2 eV at most. The tops of 34 fastest reactions moved by 0.11 eV (11% of the barrier): four were lower by 0.1 to 0.5 eV, and three were higher, the worst by 0.8 and 1.2 eV. Once a slower reaction's top fell by 0.5 eV, which made it the fastest. Both searches share their potentials and their rules for sites, so they can miss the same path.", "Outside the rates, energies are electronic ones, extrapolated to no smearing, with no zero-point, thermal or entropy terms and no spin–orbit coupling. They hold for this slab and coverage, and the slab's size wasn't varied for this case.", "The face is one ideal slab, without steps, defects or impurities other than any that its description names, and it carries one such molecule in each cell.", "These are calculated steps on ideal slabs, and no forecast of whether or where a film grows, even where the methods agree. A rule that we built on such steps called 22 of 50 published cases of selective deposition rightly (44%), where always saying “no selectivity” gets 25."], "doubts": ["Some of these results are doubtful; see the notes after them."], "binding": {"value": {"quantity": "adsorption energy, which is negative where it binds. With its sign turned it's the barrier to desorption, if none lies in the way of adsorption", "eV": {"r²SCAN+rVV10": -4.53, "optB88-vdW": -4.02, "rev-vdW-DF2": -4.06, "RPBE": 1.13}, "agreement": "The slab's 3 methods with dispersion agree on the sign, and span 0.51 eV, or 11% of r²SCAN+rVV10's value. RPBE, without dispersion, has the opposite sign to r²SCAN+rVV10."}, "relaxed_poses_above_the_lowest_in_r²SCAN+rVV10_eV": "0.00, 0.52, 0.73, 1.00, 1.02, 1.07, 1.12. These are the relaxations' own energies, before any search for a lower magnetic state.", "held_by": "3 bonds between its Mn and the face's Ru, 5 bonds between its N and the face's Ru and 1 bond between its C and the face's Ru", "shortest_distances_Å": {"its Mn to the face's Ru": 2.44, "its N to the face's Ru": 2.1, "its C to the face's Ru": 2.16}, "its_most_stretched_bond": "Mn–N, by 55%", "states": {"the surface alone": {"bonded_neighbours_Å": {"Ru80": "9 Ru at 2.57 to 2.70", "Ru100": "9 Ru at 2.57 to 2.70"}, "bader_charges_e": {"Ru80": -0.06, "Ru100": -0.06}, "work_function_eV": 5.14, "d_band_centres_from_the_fermi_level_eV": {"Ru80": -1.65, "Ru100": -1.65}, "dipole_e_Å": 0.04}, "the free molecule": {"bonded_neighbours_Å": {"Mn101": "N132 2.09, N108 2.09, N105 2.09, N135 2.09"}, "bader_charges_e": {"Mn101": 1.39}, "moments_muB": {"molecule": 5.0, "Mn101": 4.55}, "homo_lumo_gap_eV": {"r²SCAN+rVV10": 3.2}}, "the bound molecule": {"bonded_neighbours_Å": {"Ru80": "Mn101 2.44, 9 Ru at 2.53 to 2.88", "Ru100": "N132 2.23, 9 Ru at 2.57 to 2.88, Mn101 2.57", "Mn101": "N135 2.04, N108 2.08, Ru80 2.44, Ru100 2.57, Ru96 2.83"}, "bader_charges_e": {"Ru80": -0.14, "Ru100": 0.01, "Mn101": 1.0, "sum over the atoms from the gas": -0.5}, "moments_muB": {"cell": 3.4, "Ru80": -0.29, "Ru100": -0.03, "Mn101": 3.83}, "work_function_eV": 3.02, "dipole_e_Å": 1.86}}, "vibrations": {"method": "r²SCAN+rVV10, harmonic, with imaginary wavenumbers written as negative", "moving_atoms": "C16H34MnN4", "zero_point_energy_less_the_reactants_eV": -0.05, "wavenumbers_per_cm": [3220, 3122, 3105, 3104, 3099, 3099, 3097, 3093, 3089, 3084, 3083, 3080, 3070, 3066, 3064, 3061, 3057, 3046, 3037, 3033, 3032, 3020, 3000, 2999, 2995, 2987, 2981, 2979, 2954, 2890, 2854, 2722, 2721, 2682, 1533, 1515, 1503, 1500, 1489, 1488, 1485, 1480, 1475, 1472, 1467, 1466, 1464, 1463, 1459, 1454, 1446, 1444, 1436, 1422, 1420, 1401, 1390, 1389, 1383, 1381, 1377, 1375, 1365, 1361, 1356, 1354, 1333, 1327, 1324, 1311, 1310, 1303, 1282, 1261, 1259, 1201, 1181, 1171, 1164, 1157, 1153, 1141, 1137, 1128, 1123, 1111, 1105, 1086, 1029, 1026, 1017, 1001, 996, 962, 956, 953, 949, 937, 922, 920, 914, 911, 910, 887, 874, 856, 815, 813, 783, 771, 690, 662, 614, 590, 556, 529, 509, 506, 496, 471, 452, 446, 436, 424, 411, 398, 377, 364, 348, 336, 317, 306, 303, 289, 274, 264, 257, 256, 243, 241, 225, 224, 207, 206, 196, 193, 187, 184, 177, 168, 164, 162, 145, 138, 137, 124, 113, 111, 92, 82, 78, 76, 68, 55, 50]}, "positions_Å": "Ru76 -14.84 0.77 12.37; Ru79 -9.42 0.82 12.56; Ru80 -12.14 0.86 12.25; Ru96 -13.52 -1.54 12.42; Ru99 -8.10 -1.59 12.30; Ru100 -10.66 -1.60 12.39; Mn101 -11.81 -0.36 14.33; C102 -16.85 1.38 15.89; C103 -15.59 1.81 15.14; C104 -14.71 2.84 15.81; N105 -14.87 0.67 14.51; C106 -14.32 -0.26 15.24; C107 -14.35 -0.23 16.75; N108 -13.63 -1.32 14.64; C109 -13.61 -2.56 15.48; C110 -14.99 -3.19 15.57; C111 -12.60 -3.60 15.00; H112 -17.42 0.68 15.27; H113 -16.67 0.92 16.86; H114 -17.48 2.26 16.05; H115 -16.01 2.35 14.26; H116 -14.01 3.26 15.08; H117 -14.12 2.47 16.66; H118 -15.33 3.67 16.16; H119 -13.35 -0.42 17.15; H120 -15.02 -0.99 17.16; H121 -14.68 0.73 17.12; H122 -13.29 -2.29 16.49; H123 -14.99 -4.01 16.30; H124 -15.29 -3.62 14.60; H125 -15.77 -2.48 15.84; H126 -12.37 -4.31 15.80; H127 -11.67 -3.16 14.66; H128 -13.05 -4.24 14.20; C129 -9.92 -2.21 16.39; C130 -9.12 -2.57 15.14; C131 -7.71 -2.99 15.56; N132 -9.21 -1.51 14.09; C133 -8.94 -0.14 14.43; C134 -7.66 0.15 15.19; N135 -10.07 0.66 14.65; C136 -9.97 1.82 15.57; C137 -10.95 2.91 15.18; C138 -10.26 1.36 17.00; H139 -10.91 -1.80 16.15; H140 -10.08 -3.11 16.99; H141 -9.40 -1.49 17.00; H142 -9.58 -3.45 14.66; H143 -7.06 -3.09 14.68; H144 -7.25 -2.29 16.25; H145 -7.77 -3.97 16.04; H146 -7.78 -0.03 16.27; H147 -6.87 -0.50 14.83; H148 -7.33 1.18 15.05; H149 -8.96 2.23 15.52; H150 -11.04 3.66 15.97; H151 -10.57 3.49 14.32; H152 -11.94 2.50 14.96; H153 -9.57 0.59 17.34; H154 -11.28 0.96 17.07; H155 -10.19 2.21 17.68"}, "reactions": [{"sort": "scission of one of its C–H bonds", "equation": "Mn(iPr-amd)₂ → C₁₆H₃₃MnN₄* + H*, by C–H scission", "reacting_bonds": {"where_the_path's_search_began": "at a C bonded to one C and three H, over one Ru atom", "bonds_to_break": ["C107–H119"], "pairs_that_the_search_drew_together": ["H119–Ru79", "C107–Ru79"]}, "outcome": "One saddle was found on the path. The product has a lower form, which a learned potential found and DFT relaxed, and the way to it wasn't calculated. The reaction energy is that form's.", "values": [{"quantity": "barrier, from the bound molecule to the highest saddle", "eV": {"r²SCAN+rVV10": 0.37, "optB88-vdW": 0.64, "rev-vdW-DF2": 0.48, "RPBE": 0.73}, "agreement": "The slab's 3 methods with dispersion span 0.27 eV, or 73% of r²SCAN+rVV10's value."}, {"quantity": "energy of the highest saddle, from the reactants apart", "eV": {"r²SCAN+rVV10": -4.16, "optB88-vdW": -3.38, "rev-vdW-DF2": -3.57, "RPBE": 1.86}, "agreement": "The slab's 3 methods with dispersion agree on the sign, and span 0.78 eV, or 19% of r²SCAN+rVV10's value. RPBE, without dispersion, has the opposite sign to r²SCAN+rVV10."}, {"quantity": "reaction energy with all the products on the surface, from the reactants apart", "eV": {"r²SCAN+rVV10": -5.22, "optB88-vdW": -4.36, "rev-vdW-DF2": -4.54, "RPBE": 0.92}, "agreement": "The slab's 3 methods with dispersion agree on the sign, and span 0.86 eV, or 16% of r²SCAN+rVV10's value. RPBE, without dispersion, has the opposite sign to r²SCAN+rVV10."}], "states": [{"state": "the path's start", "is": "a minimum", "energy_eV": -4.18, "lengths_Å": {"C107–H119": 1.17, "H119–Ru79": 1.85, "C107–Ru79": 2.47}, "bonded_neighbours_Å": {"Ru79": "H119 1.85, C107 2.47, 9 Ru at 2.60 to 2.77", "C107": "H120 1.09, H121 1.09, H119 1.17, C106 1.49, Ru79 2.47", "H119": "C107 1.17, Ru79 1.85"}, "bader_charges_e": {"Ru79": 0.0, "C107": -0.07, "H119": 0.01, "sum over the atoms from the gas": -0.61}, "moments_muB": {"cell": 3.33, "Ru79": 0.0, "C107": 0.0, "H119": 0.0}, "work_function_eV": 3.12, "dipole_e_Å": 1.77, "other_bonds_since_the_reactants": "Ru80–N108, Ru84–Mn101, Ru84–N105, Ru85–Mn101, Ru89–Mn101, Ru89–N135, Ru90–N132, Ru90–C133 and 1 more formed, and Mn101–N135 parted"}, {"state": "the saddle", "is": "a saddle", "energy_eV": -4.16, "lengths_Å": {"C107–H119": 1.32, "H119–Ru79": 1.72, "C107–Ru79": 2.31}, "imaginary_wavenumber_per_cm": 429, "bonded_neighbours_Å": {"Ru79": "H119 1.72, C107 2.31, C106 2.51, 9 Ru at 2.66 to 2.75", "C107": "H120 1.09, H121 1.09, H119 1.32, C106 1.47, Ru79 2.31", "H119": "C107 1.32, Ru79 1.72"}, "bader_charges_e": {"Ru79": 0.03, "C107": -0.11, "H119": 0.0, "sum over the atoms from the gas": -0.7}, "moments_muB": {"cell": 3.34, "Ru79": 0.0, "C107": 0.0, "H119": 0.0}, "work_function_eV": 3.15, "dipole_e_Å": 1.74, "other_bonds_since_the_reactants": "Ru79–C106, Ru80–N108, Ru84–Mn101, Ru84–N105, Ru85–Mn101, Ru89–Mn101, Ru89–N135, Ru90–N132 and 2 more formed, and Mn101–N135 parted"}, {"state": "the path's end", "is": "a minimum", "energy_eV": -4.98, "lengths_Å": {"C107–H119": 2.34, "H119–Ru79": 1.88, "C107–Ru79": 2.21}, "bonded_neighbours_Å": {"Ru79": "H119 1.88, C107 2.21, 9 Ru at 2.66 to 2.77", "C107": "H121 1.08, H120 1.08, C106 1.42, Ru79 2.21", "H119": "Ru99 1.83, Ru78 1.84, Ru79 1.88"}, "bader_charges_e": {"Ru79": 0.16, "C107": -0.13, "H119": -0.27, "sum over the atoms from the gas": -1.01}, "moments_muB": {"cell": 3.39, "Ru79": 0.0, "C107": 0.0, "H119": 0.0}, "work_function_eV": 3.24, "dipole_e_Å": 1.66, "other_bonds_since_the_reactants": "Ru78–H119, Ru80–N108, Ru81–H145, Ru84–Mn101, Ru84–N105, Ru85–Mn101, Ru89–Mn101, Ru89–N135 and 4 more formed, and Mn101–N135 parted"}, {"state": "the settled product", "bonded_neighbours_Å": {"Ru79": "C107 2.19, 9 Ru at 2.59 to 2.75", "C107": "H121 1.08, H120 1.09, C106 1.43, Ru79 2.19", "H119": "Ru77 1.89, Ru78 1.89, Ru98 1.90"}, "bader_charges_e": {"Ru79": 0.1, "C107": -0.15, "H119": -0.3}, "moments_muB": {"cell": 3.38, "Ru79": 0.01, "C107": 0.0, "H119": 0.0}, "work_function_eV": 3.24, "dipole_e_Å": 1.66}], "vibrations_at_its_top": {"method": "r²SCAN+rVV10, harmonic, with imaginary wavenumbers written as negative", "moving_atoms": "C16H34MnN4Ru", "zero_point_energy_less_the_reactants_eV": -0.21, "wavenumbers_per_cm": [3146, 3125, 3117, 3113, 3104, 3100, 3098, 3096, 3092, 3087, 3085, 3084, 3074, 3072, 3071, 3069, 3058, 3050, 3049, 3029, 3028, 3021, 3013, 2997, 2985, 2973, 2959, 2902, 2891, 2854, 2809, 2659, 2571, 1797, 1533, 1526, 1499, 1494, 1489, 1485, 1479, 1477, 1476, 1471, 1468, 1465, 1458, 1453, 1449, 1448, 1446, 1423, 1422, 1390, 1389, 1384, 1383, 1378, 1366, 1365, 1359, 1355, 1347, 1344, 1325, 1324, 1319, 1314, 1307, 1305, 1287, 1270, 1243, 1201, 1180, 1167, 1163, 1159, 1153, 1141, 1136, 1129, 1124, 1120, 1117, 1113, 1109, 1099, 1032, 1015, 993, 973, 963, 955, 949, 940, 938, 917, 915, 912, 909, 889, 886, 867, 860, 826, 818, 809, 794, 774, 666, 620, 610, 570, 551, 531, 505, 502, 475, 465, 453, 441, 428, 411, 401, 387, 384, 363, 345, 331, 327, 309, 291, 280, 274, 259, 258, 249, 247, 241, 231, 227, 221, 218, 211, 203, 199, 193, 188, 182, 170, 163, 161, 147, 141, 137, 132, 123, 114, 109, 98, 90, 83, 73, 67, 60, 51, -426]}, "positions_Å": {"the saddle": "Ru79 4.05 0.76 12.43; Ru80 1.31 0.79 12.38; Ru84 2.74 3.15 12.35; Ru85 -0.06 3.09 12.22; Ru89 1.33 5.54 12.39; Ru90 -1.39 5.42 12.57; Ru94 0.04 7.78 12.33; Mn101 0.89 3.59 14.42; C102 4.17 5.08 14.89; C103 4.08 3.60 15.19; C104 4.00 3.38 16.70; N105 2.91 3.01 14.51; C106 2.81 1.62 14.44; C107 3.93 0.71 14.74; N108 1.47 1.21 14.46; C109 1.12 0.16 15.45; C110 1.59 0.51 16.86; C111 -0.39 -0.03 15.49; H112 4.51 5.68 15.74; H113 4.97 5.29 14.12; H114 3.20 5.48 14.58; H115 5.00 3.11 14.80; H116 3.90 2.32 16.97; H117 3.13 3.91 17.11; H118 4.90 3.77 17.18; H119 4.85 0.33 13.89; H120 3.60 -0.26 15.10; H121 4.68 1.14 15.40; H122 1.57 -0.80 15.13; H123 1.20 -0.22 17.57; H124 1.22 1.50 17.14; H125 2.68 0.52 16.95; H126 -0.81 -0.17 14.49; H127 -0.87 0.83 15.96; H128 -0.64 -0.92 16.07; C129 -1.23 4.07 16.93; C130 -1.86 4.30 15.56; C131 -2.48 3.01 15.04; N132 -0.82 4.81 14.63; C133 -0.73 6.20 14.44; C134 -1.63 7.12 15.25; N135 0.56 6.72 14.08; C136 1.42 7.33 15.13; C137 1.07 8.75 15.57; C138 1.54 6.43 16.36; H139 -0.80 4.98 17.33; H140 -1.98 3.70 17.64; H141 -0.43 3.32 16.87; H142 -2.66 5.03 15.65; H143 -1.72 2.31 14.68; H144 -3.07 2.51 15.81; H145 -3.23 3.25 14.25; H146 -1.42 7.06 16.33; H147 -1.46 8.15 14.92; H148 -2.68 6.90 15.10; H149 2.41 7.40 14.65; H150 0.83 9.38 14.71; H151 0.23 8.77 16.27; H152 1.94 9.19 16.07; H153 1.67 5.38 16.10; H154 0.65 6.52 16.99; H155 2.40 6.74 16.97", "the settled product": "Ru77 -4.04 0.76 12.31; Ru78 6.75 0.79 12.31; Ru79 4.05 0.76 12.35; Ru80 1.31 0.81 12.37; Ru81 -2.72 3.10 12.31; Ru84 2.74 3.14 12.35; Ru85 -0.06 3.10 12.22; Ru88 4.09 5.48 12.31; Ru89 1.32 5.53 12.39; Ru90 -1.39 5.42 12.57; Ru94 0.04 7.78 12.33; Ru98 8.09 -1.56 12.31; Mn101 0.87 3.52 14.44; C102 4.29 5.05 14.95; C103 4.19 3.54 15.10; C104 4.35 3.17 16.58; N105 2.94 3.02 14.54; C106 2.80 1.63 14.47; C107 3.88 0.69 14.53; N108 1.44 1.27 14.48; C109 1.08 0.21 15.45; C110 1.62 0.52 16.85; C111 -0.42 0.07 15.54; H112 5.30 5.36 14.68; H113 3.53 5.42 14.21; H114 4.01 5.58 15.86; H115 5.05 3.09 14.54; H116 5.28 3.60 16.96; H117 4.36 2.10 16.74; H118 3.52 3.60 17.15; H119 8.09 0.00 13.40; H120 3.60 -0.31 14.84; H121 4.82 1.02 14.94; H122 1.50 -0.75 15.11; H123 1.26 -0.22 17.56; H124 1.27 1.50 17.18; H125 2.71 0.52 16.88; H126 -0.88 -0.03 14.54; H127 -0.87 0.93 16.04; H128 -0.69 -0.84 16.10; C129 -1.28 4.06 16.93; C130 -1.89 4.30 15.55; C131 -2.52 3.03 15.03; N132 -0.83 4.79 14.63; C133 -0.72 6.18 14.45; C134 -1.60 7.12 15.26; N135 0.57 6.68 14.07; C136 1.45 7.25 15.14; C137 1.12 8.66 15.61; C138 1.56 6.32 16.34; H139 -0.88 4.98 17.36; H140 -2.04 3.67 17.61; H141 -0.47 3.33 16.87; H142 -2.68 5.05 15.63; H143 -1.77 2.31 14.67; H144 -3.13 2.53 15.78; H145 -3.27 3.28 14.23; H146 -1.40 7.04 16.33; H147 -1.42 8.14 14.93; H148 -2.66 6.92 15.09; H149 2.44 7.32 14.65; H150 0.85 9.31 14.77; H151 0.30 8.68 16.34; H152 2.00 9.09 16.09; H153 1.77 5.29 16.05; H154 0.63 6.33 16.91; H155 2.35 6.66 17.01"}}, {"sort": "scission of its Mn–iPr-amd bond", "equation": "Mn(iPr-amd)₂ → Mn(iPr-amd)* + iPr-amd*", "outcome": "DFT joined no sound path from the reactants to the product. A proposed top converged to a saddle, which wasn't followed down.", "doubts": ["Some of these results are doubtful; see the notes after them."], "values": [{"quantity": "barrier, from the bound molecule to the highest saddle", "eV": {"r²SCAN+rVV10": 1.27, "optB88-vdW": 1.13, "rev-vdW-DF2": 1.28, "RPBE": 0.02}, "agreement": "The slab's 3 methods with dispersion span 0.15 eV, or 12% of r²SCAN+rVV10's value."}, {"quantity": "energy of the highest saddle, from the reactants apart", "eV": {"r²SCAN+rVV10": -3.26, "optB88-vdW": -2.89, "rev-vdW-DF2": -2.78, "RPBE": 1.15}, "agreement": "The slab's 3 methods with dispersion agree on the sign, and span 0.48 eV, or 15% of r²SCAN+rVV10's value. RPBE, without dispersion, has the opposite sign to r²SCAN+rVV10."}, {"quantity": "reaction energy with all the products on the surface, from the reactants apart", "eV": {"r²SCAN+rVV10": -4.17, "optB88-vdW": -4.01, "rev-vdW-DF2": -3.86, "RPBE": -0.23}, "agreement": "The slab's 3 methods with dispersion agree on the sign, and span 0.31 eV, or 7% of r²SCAN+rVV10's value. RPBE, without dispersion, has the same sign as r²SCAN+rVV10."}], "states": [{"state": "the saddle", "lengths_Å": {"Mn101–N105": 2.93, "Mn101–N108": 3.95, "Mn101–Ru76": 2.54, "N105–Ru80": 2.15}, "imaginary_wavenumber_per_cm": 25, "bonded_neighbours_Å": {"Ru76": "Mn101 2.54, 9 Ru at 2.56 to 2.73", "Ru80": "N105 2.15, 9 Ru at 2.64 to 2.75", "Mn101": "N132 2.03, N135 2.06, C133 2.44, Ru76 2.54, Ru96 2.65, Ru97 2.85", "N105": "C106 1.36, C103 1.48, Ru80 2.15", "N108": "C106 1.34, C109 1.48, Ru85 2.14"}, "bader_charges_e": {"Ru76": -0.17, "Ru80": 0.18, "Mn101": 1.12, "N105": -1.14, "N108": -1.16}, "moments_muB": {"cell": 3.83, "Ru76": -0.18, "Ru80": 0.04, "Mn101": 4.08, "N105": 0.01, "N108": 0.0}, "work_function_eV": 3.49, "dipole_e_Å": 1.46}, {"state": "the surface after the step", "is": "a minimum", "energy_eV": -4.17, "lengths_Å": {"Mn101–N132": 6.44, "Mn101–N135": 5.44, "Mn101–Ru96": 2.6, "N132–Ru97": 3.64}, "bonded_neighbours_Å": {"Ru96": "9 Ru at 2.58 to 2.78, Mn101 2.60", "Ru97": "9 Ru at 2.56 to 2.74", "Mn101": "N105 2.01, N108 2.02, C106 2.44, Ru100 2.56, Ru96 2.60, Ru80 2.63", "N132": "C133 1.31, C130 1.48, Ru93 2.09", "N135": "C133 1.38, C136 1.49, Ru92 2.29, Ru88 2.31"}, "bader_charges_e": {"Ru96": -0.19, "Ru97": -0.05, "Mn101": 1.06, "N132": -1.23, "N135": -1.13, "sum over the atoms from the gas": 0.05}, "moments_muB": {"cell": 3.35, "Ru96": -0.23, "Ru97": 0.0, "Mn101": 3.91, "N132": 0.0, "N135": 0.0}, "work_function_eV": 3.4, "cell's_moment_by_method_muB": {"r²SCAN+rVV10": 3.3, "rev-vdW-DF2": 3.3, "optB88-vdW": 3.3, "RPBE": 3.3}, "dipole_e_Å": 1.55, "other_bonds_since_the_reactants": "Ru80–Mn101, Ru87–H149, Ru88–N135, Ru92–N135, Ru93–N132 and Ru100–Mn101 formed"}], "notes_on_the_results": {"doubts": ["Its saddle is DFT's version of a proposed path's top, and wasn't joined to the reactants and the product, so a higher one may lie on the way.", "In the surface after the step the molecule comes within 2.4 Å of its periodic image, so the values are those of a crowded layer."]}}], "rates": {"about": "Rates are by transition-state theory, from each named method's energies on r²SCAN+rVV10's structures, with a value for each temperature. The spread is the range of the methods' logarithms. rev-vdW-DF2 and optB88-vdW are close kin, so their agreement shows little. Gases are ideal, with their translation, rigid rotation, symmetry number and spin. Calculated vibrations are r²SCAN+rVV10's harmonic ones, of the whole molecule and of the surface's light atoms that it engages. A small imaginary one counts as real, and any under 50 cm⁻¹ is raised to that. Estimated vibrations come from a rule of ours, which turns a gas's rigid motions into soft vibrations and is fitted to calculated ones, so their prefactors are only typical ones. On 919 calculated states, most of them outside that fit, it misses the free energy's thermal part by 12% on average (about 13-fold in a rate at 280 °C), and by far more with bulky ligands, so it's shifted to match a like calculated state where there is one. Every site is taken to cover 0.2 nm², to match the calculated one, to ignore its neighbours and to trap each molecule that strikes it while it's empty. Desorption follows from that by detailed balance. “At once” marks a constant over kT/h, about 10¹³ s⁻¹, where this theory fails and no spread is given. A reaction's rate is how fast an unreacted site is converted for good, if that were its only reaction. A product can fall back until its by-product leaves, or until a further step uses it up, which is assumed to take a second. Only the time that a site spends unreacted is counted, so a rate can exceed that step's. An H atom that splits off an arriving molecule on a metal is assumed not to return. The rate includes the wait for a molecule, so it can't exceed the collisions, and methods that all reach that limit may still differ on the barrier. Tunnelling, other conformers and a weakly bound molecule's free gliding are left out, so the spread isn't the whole error. These are single steps on an ideal face, and not rates of growth.", "celsius": [150, 250, 350, 450], "gas_pressure_Pa": 10, "log10_collisions_with_a_site_per_second": [4.1, 4.1, 4.1, 4.0], "the_whole_molecule": {"vibrations": "calculated", "entropy_of_adsorption_J_per_mol_K_at_250_C_and_1_bar": -335, "desorption": {"log10_prefactor_per_second_at_250_C": 25.4, "arrhenius_activation_energy_eV_at_250_C": {"r²SCAN+rVV10": 4.58, "rev-vdW-DF2": 4.11, "optB88-vdW": 4.08}, "log10_rate_constant_per_second": {"r²SCAN+rVV10": [-29.3, -18.8, -11.7, -6.7], "rev-vdW-DF2": [-23.6, -14.2, -7.9, -3.4], "optB88-vdW": [-23.2, -13.9, -7.6, -3.1], "spread": [6.1, 4.9, 4.1, 3.6]}}, "log10_share_of_sites_taken_if_it_did_not_react": {"r²SCAN+rVV10": [0.0, 0.0, 0.0, 0.0], "rev-vdW-DF2": [0.0, 0.0, 0.0, 0.0], "optB88-vdW": [0.0, 0.0, 0.0, 0.0], "spread": [0.0, 0.0, 0.0, 0.0]}}, "reactions": [{"equation": "Mn(iPr-amd)₂ → C₁₆H₃₃MnN₄* + H*, by C–H scission", "vibrations": "calculated", "over_its_transition_state_from_the_bound_molecule": {"log10_prefactor_per_second_at_250_C": 12.8, "arrhenius_activation_energy_eV_at_250_C": {"r²SCAN+rVV10": 0.23, "rev-vdW-DF2": 0.34, "optB88-vdW": 0.5}, "log10_rate_constant_per_second": {"r²SCAN+rVV10": [10.0, 10.5, 10.9, 11.2], "rev-vdW-DF2": [8.7, 9.5, 10.0, 10.4], "optB88-vdW": [6.8, 7.9, 8.7, 9.3], "spread": [3.2, 2.6, 2.2, 1.9]}}, "log10_reverse_rate_constant_per_second": {"r²SCAN+rVV10": [0.8, 3.3, 5.0, 6.2], "rev-vdW-DF2": [1.9, 4.2, 5.7, 6.9], "optB88-vdW": [1.8, 4.1, 5.6, 6.7], "spread": [1.1, 0.9, 0.7, 0.7]}, "log10_chance_that_a_colliding_molecule_reacts_before_it_leaves": {"r²SCAN+rVV10": [0.0, 0.0, 0.0, 0.0], "rev-vdW-DF2": [0.0, 0.0, 0.0, 0.0], "optB88-vdW": [0.0, 0.0, 0.0, 0.0], "spread": [0.0, 0.0, 0.0, 0.0]}, "log10_rate_per_site_per_second_if_it_were_the_only_reaction": {"r²SCAN+rVV10": [4.1, 4.1, 4.1, 4.0], "rev-vdW-DF2": [4.1, 4.1, 4.1, 4.0], "optB88-vdW": [4.1, 4.1, 4.1, 4.0], "spread": [0.0, 0.0, 0.0, 0.0]}}, {"equation": "Mn(iPr-amd)₂ → Mn(iPr-amd)* + iPr-amd*", "note": "By r²SCAN+rVV10 at 150 °C its product mostly falls back, so its rate rests on the assumed further step, and would be higher if that is quicker, as when its parts move apart on the metal or one of them desorbs.", "vibrations": "calculated and estimated", "over_its_transition_state_from_the_bound_molecule": {"log10_prefactor_per_second_at_250_C": 12.8, "log10_rate_constant_per_second": {"r²SCAN+rVV10": [-1.3, 1.4, 3.2, 4.5], "rev-vdW-DF2": [-1.4, 1.3, 3.1, 4.5], "optB88-vdW": [0.3, 2.7, 4.3, 5.5], "spread": [1.7, 1.4, 1.2, 1.0]}}, "log10_rate_per_site_per_second_if_it_were_the_only_reaction": {"r²SCAN+rVV10": [-3.9, -3.3, -3.0, -2.7], "rev-vdW-DF2": [-2.1, -1.8, -1.7, -1.6], "optB88-vdW": [0.0, 0.0, -0.1, -0.2], "spread": [3.9, 3.3, 2.9, 2.5]}}]}, "notes_on_the_results": {"doubts": ["The bound molecule has a bond far longer than in the gas (Mn–N, by 55%), so it's only loosely called whole. Its binding, and the barriers that count from it, are those of a molecule that has already opened or partly come apart."]}, "run_times": ["placing of the adsorbate's starts, by geometry alone: 13 s on 4 vCPUs (AMD EPYC).", "relaxations with a learned potential, and not DFT, 2 runs (155 atoms): 2 to 56 s each on one shared H100.", "anneals by molecular dynamics, and relaxations with a learned potential, and not DFT, 3 runs (155 atoms): 23 to 40 s each on one shared H100.", "search for poses with the learned potential PET-MAD-S 1.6.0 and D3 (155 atoms): 2,299 s on 16 vCPUs (AMD EPYC).", "r²SCAN+rVV10 relaxation, with the learned potential PET-MAD choosing the steps (100 atoms): 171 s on 32 vCPUs (AMD EPYC).", "r²SCAN+rVV10 single point, with a search for lower electronic states (100 atoms): 1,281 s on 32 vCPUs (AMD EPYC).", "r²SCAN+rVV10 relaxation of a molecule in the DFT code, with the learned potential PET-MAD choosing the steps (55 atoms): 186 s on 16 vCPUs (AMD EPYC).", "r²SCAN+rVV10 single point of a molecule in the DFT code, with a search for lower electronic states (55 atoms): 118 s on 16 vCPUs (AMD EPYC).", "r²SCAN+rVV10 relaxation, with the learned potential PET-MAD choosing the steps, 10 runs (155 atoms): 641 to 3,367 s each on 60 vCPUs (AMD EPYC, Intel Xeon).", "r²SCAN+rVV10 single point, with a search for lower electronic states, 10 runs (155 atoms): 521 to 1,164 s each on 60 vCPUs (AMD EPYC).", "search for the step's paths with the learned potential PET-MAD and D3(BJ), 2 runs (155 atoms): 4,558 to 11,759 s each on 16 vCPUs (AMD EPYC).", "r²SCAN+rVV10 search for saddles and their ends in the DFT code, with the learned potential PET-MAD choosing the steps, 2 runs (155 atoms): 8,699 to 54,361 s each on 60 vCPUs (AMD EPYC).", "rev-vdW-DF2 single point, with a search for lower electronic states, 4 runs (155 atoms): 258 to 932 s each on 60 vCPUs (AMD EPYC).", "optB88-vdW single point, with a search for lower electronic states, 4 runs (155 atoms): 304 to 674 s each on 60 vCPUs (AMD EPYC, Intel Xeon).", "RPBE single point, with a search for lower electronic states, 4 runs (155 atoms): 275 to 970 s each on 60 vCPUs (AMD EPYC, Intel Xeon).", "rev-vdW-DF2 single point of a molecule in the DFT code, with a search for lower electronic states (55 atoms): 136 s on 16 vCPUs (Intel Xeon).", "optB88-vdW single point of a molecule in the DFT code, with a search for lower electronic states (55 atoms): 56 s on 16 vCPUs (AMD EPYC).", "RPBE single point of a molecule in the DFT code, with a search for lower electronic states (55 atoms): 99 s on 16 vCPUs (Intel Xeon).", "rev-vdW-DF2 single point, with a search for lower electronic states (100 atoms): 1,485 s on 32 vCPUs (Intel Xeon).", "optB88-vdW single point, with a search for lower electronic states (100 atoms): 822 s on 32 vCPUs (Intel Xeon).", "RPBE single point, with a search for lower electronic states (100 atoms): 360 s on 32 vCPUs (AMD EPYC).", "rev-vdW-DF2 single points on 3 structures in the DFT code, with a search for lower electronic states (155 atoms): 1,787 s on 60 vCPUs (AMD EPYC).", "optB88-vdW single points on 3 structures in the DFT code, with a search for lower electronic states (155 atoms): 1,703 s on 60 vCPUs (AMD EPYC).", "RPBE single points on 3 structures in the DFT code, with a search for lower electronic states (155 atoms): 1,605 s on 60 vCPUs (AMD EPYC).", "search for the lowest product with the learned potential PET-MAD and D3(BJ) (155 atoms): 1,019 s on 16 vCPUs (AMD EPYC).", "r²SCAN+rVV10 search near a path's top in the DFT code, with the learned potential PET-MAD choosing the steps, 2 runs (155 atoms): 1,719 to 3,142 s each on 60 vCPUs (AMD EPYC).", "r²SCAN+rVV10 force constants by finite differences in the DFT code, 12 runs (155 atoms): 6,241 to 8,935 s each on 60 vCPUs (AMD EPYC).", "r²SCAN+rVV10 force constants by finite differences in the DFT code, 2 runs (55 atoms): 3,632 to 6,742 s each on 16 vCPUs (AMD EPYC, Intel Xeon).", "r²SCAN+rVV10 force constants by finite differences in the DFT code (100 atoms): 382 s on 32 vCPUs (AMD EPYC)."]}